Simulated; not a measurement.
{"series": "Two layers of GaSe, parallel", "what_changes": "the biaxial strain", "about": "These values are gathered from the members' own records, and the series may have further members that aren't given here. A pair of members is compared in the methods that have both. The methods disagree on it if two put it in opposite orders, each by more than any stated margin, and it's otherwise too close to tell if one is within that margin. Signs are counted likewise. A percentage is null where the mean size is within the margin. Agreement between methods doesn't show that they're right.", "quantities": [{"quantity": "the size of the change in the potential's step between the two hollow stackings, in mV", "methods_and_checks": ["Plane-wave PAW DFT in VASP, for free-standing layers with static nuclei, each in its method's own structure. Any values in HSE06 or the RPA are instead single points on the r²SCAN+rVV10 structures. Each layer's type of structure is assumed, and it may never have been made in that form. r²SCAN+rVV10's steps are 10% off measured ones in bilayers and 20% in thicker stacks, for BN and dichalcogenides. It puts MoS₂'s above those of WS₂, MoSe₂ and WSe₂, where the one study of all four puts it lowest. Barriers, binding energies and gaps weren't checked against measurements, and the one wall's width that was is 51% too large. "], "members": [{"member": "−4% strain", "r²SCAN+rVV10": 30.9, "LDA": 49.1, "HSE06-D3(BJ)": 28.4}, {"member": "−2% strain", "r²SCAN+rVV10": 34.7, "LDA": 58.0, "HSE06-D3(BJ)": 31.3}, {"member": "0% strain", "r²SCAN+rVV10": 35.4, "LDA": 61.7, "HSE06-D3(BJ)": 31.3}, {"member": "+2% strain", "r²SCAN+rVV10": 30.3, "LDA": 55.6, "HSE06-D3(BJ)": 25.8}, {"member": "+4% strain", "r²SCAN+rVV10": 18.3, "LDA": 36.5, "HSE06-D3(BJ)": 13.6}], "agreement": {"margin": 1.0, "all methods": {"on_each_member's_sign": {"agree": 5, "disagree": 0}, "on_each_pair's_order": {"agree": 8, "disagree": 1, "too_close_to_tell": 1}}, "LDA against r²SCAN+rVV10": {"on_each_member's_sign": {"agree": 5, "disagree": 0}, "on_each_pair's_order": {"agree": 8, "disagree": 0}, "mean_difference": 22.3, "mean_absolute_difference_as_percent_of_the_mean_size": 74.4, "mean_absolute_difference_in_changes_between_members_as_percent_of_their_mean_size": 60.4}, "HSE06-D3(BJ) against r²SCAN+rVV10": {"on_each_member's_sign": {"agree": 5, "disagree": 0}, "on_each_pair's_order": {"agree": 8, "disagree": 0}, "mean_difference": -3.84, "mean_absolute_difference_as_percent_of_the_mean_size": 12.8, "mean_absolute_difference_in_changes_between_members_as_percent_of_their_mean_size": 14.2}}}, {"quantity": "the barrier to sliding out of the lower hollow, in meV per cell"}, {"quantity": "the binding energy, in meV/Å²"}, {"quantity": "the spacing in the lower hollow, in Å", "methods_and_checks": ["Plane-wave PAW DFT in VASP, for free-standing layers with static nuclei, each in its method's own structure. Any values in HSE06 or the RPA are instead single points on the r²SCAN+rVV10 structures. Each layer's type of structure is assumed, and it may never have been made in that form. r²SCAN+rVV10's steps are 10% off measured ones in bilayers and 20% in thicker stacks, for BN and dichalcogenides. It puts MoS₂'s above those of WS₂, MoSe₂ and WSe₂, where the one study of all four puts it lowest. Barriers, binding energies and gaps weren't checked against measurements, and the one wall's width that was is 51% too large. "], "members": [{"member": "−4% strain", "r²SCAN+rVV10": 3.37, "LDA": 3.193}, {"member": "−2% strain", "r²SCAN+rVV10": 3.342, "LDA": 3.144}, {"member": "0% strain", "r²SCAN+rVV10": 3.304, "LDA": 3.098}, {"member": "+2% strain", "r²SCAN+rVV10": 3.272, "LDA": 3.037}, {"member": "+4% strain", "r²SCAN+rVV10": 3.218, "LDA": 2.991}], "agreement": {"margin": 0.005, "all methods": {"on_each_member's_sign": {"agree": 5, "disagree": 0}, "on_each_pair's_order": {"agree": 10, "disagree": 0}}, "LDA against r²SCAN+rVV10": {"on_each_member's_sign": {"agree": 5, "disagree": 0}, "on_each_pair's_order": {"agree": 10, "disagree": 0}, "mean_difference": -0.209, "mean_absolute_difference_as_percent_of_the_mean_size": 6.3, "mean_absolute_difference_in_changes_between_members_as_percent_of_their_mean_size": 38.8}}}, {"quantity": "the gap in the hollow that is lower in r²SCAN+rVV10, in eV", "methods_and_checks": ["Plane-wave PAW DFT in VASP, for free-standing layers with static nuclei, each in its method's own structure. Any values in HSE06 or the RPA are instead single points on the r²SCAN+rVV10 structures. Each layer's type of structure is assumed, and it may never have been made in that form. r²SCAN+rVV10's steps are 10% off measured ones in bilayers and 20% in thicker stacks, for BN and dichalcogenides. It puts MoS₂'s above those of WS₂, MoSe₂ and WSe₂, where the one study of all four puts it lowest. Barriers, binding energies and gaps weren't checked against measurements, and the one wall's width that was is 51% too large. "], "members": [{"member": "−4% strain", "r²SCAN+rVV10": 2.446, "LDA": 1.994, "HSE06": 2.87}, {"member": "−2% strain", "r²SCAN+rVV10": 2.308, "LDA": 1.84, "HSE06": 2.728}, {"member": "0% strain", "r²SCAN+rVV10": 2.048, "LDA": 1.576, "HSE06": 2.464}, {"member": "+2% strain", "r²SCAN+rVV10": 1.57, "LDA": 1.111, "HSE06": 1.972}, {"member": "+4% strain", "r²SCAN+rVV10": 1.137, "LDA": 0.705, "HSE06": 1.52}], "agreement": {"margin": 0.02, "all methods": {"on_each_member's_sign": {"agree": 5, "disagree": 0}, "on_each_pair's_order": {"agree": 10, "disagree": 0}}, "LDA against r²SCAN+rVV10": {"on_each_member's_sign": {"agree": 5, "disagree": 0}, "on_each_pair's_order": {"agree": 10, "disagree": 0}, "mean_difference": -0.457, "mean_absolute_difference_as_percent_of_the_mean_size": 24.0, "mean_absolute_difference_in_changes_between_members_as_percent_of_their_mean_size": 2.9}, "HSE06 against r²SCAN+rVV10": {"on_each_member's_sign": {"agree": 5, "disagree": 0}, "on_each_pair's_order": {"agree": 10, "disagree": 0}, "mean_difference": 0.409, "mean_absolute_difference_as_percent_of_the_mean_size": 21.5, "mean_absolute_difference_in_changes_between_members_as_percent_of_their_mean_size": 3.0}}}, {"quantity": "a lone shear wall's width in the continuum model, in nm", "methods_and_checks": ["Plane-wave PAW DFT in VASP, for free-standing layers with static nuclei, each in its method's own structure. Any values in HSE06 or the RPA are instead single points on the r²SCAN+rVV10 structures. Each layer's type of structure is assumed, and it may never have been made in that form. r²SCAN+rVV10's steps are 10% off measured ones in bilayers and 20% in thicker stacks, for BN and dichalcogenides. It puts MoS₂'s above those of WS₂, MoSe₂ and WSe₂, where the one study of all four puts it lowest. Barriers, binding energies and gaps weren't checked against measurements, and the one wall's width that was is 51% too large. "], "members": [{"member": "−4% strain", "r²SCAN+rVV10": 5.26, "LDA": 4.95}, {"member": "−2% strain", "r²SCAN+rVV10": 4.79, "LDA": 4.59}, {"member": "0% strain", "r²SCAN+rVV10": 4.55}, {"member": "+2% strain", "r²SCAN+rVV10": 4.29, "LDA": 3.87}, {"member": "+4% strain", "r²SCAN+rVV10": 3.85, "LDA": 3.53}]}]}